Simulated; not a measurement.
{"film": "amorphous In–Ga oxide (In:Ga = 1:2)", "defect": "one added H", "series": "Added H atoms in amorphous In–Ga oxide (In:Ga = 1:2), from site to site", "method": "Plane-wave PAW DFT in our DFT code, at the one k-point (¼, ¼, ¼) and at the film's own fixed lattice. r²SCAN found the structures, with the middle of a smooth cutoff at 330 eV in the searches and then at 540 eV. HSE06, DD-PBE0 and HISS are single points at those structures, at 510 eV. DD-PBE0 has 1/ε∞ = 0.284 of exact exchange, by the film's calculated ε∞, and HISS is a double range-separated hybrid. An even number of electrons was relaxed without spin, and then tested for a lower magnetic state in r²SCAN, but in the hybrids only at saddles with a narrow gap. \"HSE06, relaxed\" is no single point, but has each structure converged again in HSE06. At each charge DFT relaxed starting structures about the site, and for a full shell that stayed there a learned potential proposed more. The lowest form at the site was taken, which needn't be the lowest in the cell. Where hops were searched, it then settled, step by step, into any lower minimum that it reaches with its electrons kept, either over less than 0.2 eV or, if that minimum is no hop away, by a way no higher than its lowest hop. Values are for the settled form unless they say otherwise. H was searched throughout one sphere, of radius 3.5 Å about an O, so its forms lie at different places. At +1 it's a hydroxyl. At −1 it was searched as H⁻ on metal, and separately as a hydroxyl beside two electrons that metals trap within 4.2 Å of the H, and a level takes the lower of those in each method unless it says otherwise. That second search mostly began by drawing two metals together as the O between them made way. It had no learned potential, hops or settling, so how fast its form arises is unknown, and charge 0 wasn't started from it. A hop moves an O or H by over 1.5 Å to another site, or changes what an H is bonded to. It keeps any trapped electrons at every minimum and saddle on its way, and in r²SCAN has a barrier back of at least 0.15 eV. Its barrier is r²SCAN's highest saddle over the start, with no zero-point energy or correction for images. Where it has several, those within 0.1 eV of that one were tested too, and some lower ones, as where its prefactor is large. Its rate adds the waiting time over any of them that lengthens the wait by a quarter or more in some method. An untested one may still be the slowest. A rate is along that one way, and counts no time in any minimum but the start. A hop's end may fall further. A single hop may be undone, so these aren't the activation energies of diffusion. Climbing-image nudged elastic bands (NEBs) ran towards the likeliest neighbouring minima. A saddle was sought at each hump, and any that converged was relaxed down both sides, until saddles, or NEBs with no hump, joined the two ends, or a few rounds had run. The lowest hops found are given, with each sort of end in turn. Rates are from harmonic transition-state theory with quantum modes and no thermal expansion, times Skodje and Truhlar's tunnelling factor for a parabolic barrier. A prefactor is one saddle's rate divided by exp(−barrier/kT), so it includes the zero-point energy, which the barrier leaves out. Every method's rate has r²SCAN's prefactor, in which any other mode within 15 cm⁻¹ of zero counts as 15. The modes are the whole cell's, at the lower cutoff. Structures and charges are r²SCAN's. In, Ga and Zn count as bonded to O within 2.65, 2.35 and 2.5 Å, and to H within 2.45, 2.2 and 2.25. A bond to O is broken or made if it passes that by 0.15 Å on both sides. Coordinates are in Å from the O, the vacant site, the H or the middle of two H.", "film's_making": "The film is modelled by 8 cubic, periodic and stoichiometric cells of 180 atoms, with no surface and no hydrogen of their own. A learned potential cooled each from a melt, at 10 K/ps from 1,900 to 700 K, at no pressure. r²SCAN relaxed the cells to zero pressure, though a cube keeps a shear stress of about 1 GPa, and aged them: it put a vacancy (neutral, and +2) or a proton at each O, or a hydride beside each metal atom, relaxed, undid that and relaxed again, and kept any form that was over 0.04 eV lower with no O–O or metal–metal bond. A wider search can still find lower ones. A sputtered or ALD film isn't made so, and its structure may differ.", "known_errors": "At 34 sites r²SCAN's search was repeated with twice the effort and another seed. Of their 50 lowest barriers, 37 stayed within 0.05 eV. The rest moved by a median of 24%, and three several-fold, mostly as the defect began in another form. At the full cutoff and with opposite finite differences, 12 hops' r²SCAN prefactors moved by 0.08 of a decade (root mean square; 20%), but the harmonic approximation itself wasn't tested. Converged again in cells eight times as large, in r²SCAN at the lower cutoff, 61 barriers moved by 0.10 eV (root mean square; 12% of their mean), and most where the defect rearranges the film widely. Nine more had saddles whose filled level lay over r²SCAN's conduction edge or within 0.3 eV of it, and at least four of those ionised. Even with their electrons kept at the defect, the nine fell by 25% on average (17% in HSE06 at those structures), and two by over 75%. At the same structures, 31 r²SCAN barriers differed in VASP by 0.05 eV (root mean square; 6%). Against the RPA at the same structures, 36 barriers of defects with H were on average 12% lower in r²SCAN, and 7 to 8% in HSE06 and DD-PBE0, while HISS's scattered by 12%. For 24 of bare vacancies, the root mean square difference was 5% in HSE06 and DD-PBE0, 10% in r²SCAN and 14% in HISS. ", "lab_check": "We found no measurement of single hops in a film, or of H⁻'s, so only H⁺'s long-range diffusion was tested. For H⁺ in crystalline In₂O₃, HSE06's diffusivity at 450 °C was 6 times the measured one, within our bar of 30 times, but its activation energy was 44% (0.21 eV) too high, which misses our bar of 25%. In amorphous InGaZnO₄, HSE06's diffusivity (a geometric mean of eight cells) was off from four measured ones by a factor of 12 (from the logarithms' root mean square), within the bar of 30, being about 12 times too low at 100 °C and 19 times too high at 400. Its activation energy was 54% (0.44 eV) over the slope through those four, which misses the bar of 25%, and the other methods' were 46 to 68% over. The search was widened after the first comparison, in which HSE06 had a factor of 14 and 61%. The four are from one study, by way of a later paper's figure, of films rich in H whose ratio we took to be 1:1:1, and don't lie on one line: deuterium's slope up to 200 °C is 0.89 eV, and H's from 300 °C is 1.29. In crystalline ZnO, where we set no bar as measured slopes disagree, HSE06's diffusivity at 300 °C was about 85 times two measured ones, which traps may lower. Models of films' anneals and transistors' drift that were built on like calculations have missed their tests against measurements.", "cell": {"atoms": "In24 Ga48 O108", "side_Å": 13.1, "film's_density_g/cm³": 5.82}, "site": "cell 2, site 164, an O that was chosen at random, apart from its cell's others", "charges": [{"charge": "+1", "start": {"hydrogen_is": "a hydroxyl", "hydrogen": [{"nearest_O_Å": 0.98, "next_O_Å": 1.88, "between_those_O_Å": 2.86, "nearest_O's_metals": "In at 2.13 Å (6 O), In at 2.17 Å (6 O)", "Bader_charge_e": 0.59}]}, "search": "37 relaxations at neighbouring places, 49 NEBs and 55 saddles", "hops": [{"hop": "the proton moves to another O", "saddles_on_the_way": 4, "H_moves_Å": [3.45], "film's_change": {"furthest_move": "In by 1.27 Å", "move_over_0.5_Å": "2 In and 4 O", "bonds_broken": "3 In–O and 1 Ga–O", "bonds_made": "3 In–O"}, "saddle": {"its_unstable_mode_moves_most": "H", "hydrogen": [{"nearest_O_Å": 1.164, "next_O_Å": 1.31, "between_those_O_Å": 2.44, "nearest_O's_metals": "Ga at 1.89 Å (4 O), In at 2.12 Å (5 O), In at 2.61 Å (6 O)", "Bader_charge_e": 0.6}], "atoms_within_3.5_Å_of_the_moving_H_xyz": "H 0.00 0.00 0.00; O 1.15 0.15 0.02; O -1.28 0.24 0.15; In -0.41 1.78 1.33; Ga 1.78 0.43 -1.74; In -1.53 -0.28 -2.08; O 0.16 0.98 -2.43; In 1.74 -0.86 1.78; O 0.38 0.39 2.77; O -1.61 -2.12 -1.11; O 1.33 -2.69 0.57; O -1.21 -2.15 1.86; In -2.71 -1.44 0.53; Ga -0.27 -3.14 -0.44; O -1.62 3.02 -0.12", "imaginary_wavenumber_cm⁻¹": 757}, "end": {"hydrogen_is": "a hydroxyl", "hydrogen": [{"nearest_O_Å": 0.986, "next_O_Å": 1.92, "between_those_O_Å": 2.9, "nearest_O's_metals": "Ga at 1.90 Å (4 O), In at 2.10 Å (5 O)", "Bader_charge_e": 0.6}]}, "end_over_the_start_eV": {"r²SCAN": 0.74, "HSE06": 0.66, "DD-PBE0": 0.61, "HISS": 0.51, "HSE06, relaxed": 0.67}, "barrier_eV": {"r²SCAN": 1.1, "HSE06": 1.11, "DD-PBE0": 1.1, "HISS": 1.11, "HSE06, relaxed": 1.1}, "barrier's_range_across_methods": {"eV": 0.02, "percent_of_their_mean": 2}, "repeats": [{"method": "r²SCAN in VASP 6.6.1, with its usual PAW potentials (In_d, Ga_d, Zn, O and H), at 600 eV and at the same k-point and structures. Where a filled level lies within 0.5 eV of the conduction edge, the lower of a singlet and a triplet is taken. A charged cell's PBEsol start warns of BRMIX, as it begins from neutral atoms.", "barrier_eV": 1.18}], "zero-point_change_eV": -0.07, "other_saddles_that_slow_it": [{"over_r²SCAN's_highest_eV": {"r²SCAN": -0.03, "HSE06": -0.09, "DD-PBE0": -0.12, "HISS": -0.2}, "imaginary_wavenumber_cm⁻¹": 60, "zero-point_change_eV": 0.06, "prefactor_THz": {"100 °C": 0.27, "250 °C": 0.38, "400 °C": 0.44}}], "rates": {"100 °C": {"prefactor_THz": 25.0, "log10_of_the_rate_per_second": {"r²SCAN": -3.0, "HSE06": -2.4, "DD-PBE0": -2.0, "HISS": -1.7, "HSE06, relaxed": -2.4}, "range_in_decades": 1.3, "H's_rate_over_D's": 1.1}, "250 °C": {"prefactor_THz": 13.0, "log10_of_the_rate_per_second": {"r²SCAN": 1.2, "HSE06": 1.7, "DD-PBE0": 2.0, "HISS": 2.3, "HSE06, relaxed": 1.7}, "range_in_decades": 1.0, "H's_rate_over_D's": 1.1}, "400 °C": {"prefactor_THz": 8.6, "log10_of_the_rate_per_second": {"r²SCAN": 3.6, "HSE06": 3.9, "DD-PBE0": 4.2, "HISS": 4.4, "HSE06, relaxed": 3.9}, "range_in_decades": 0.8, "H's_rate_over_D's": 1.1}}, "notes": ["Its rates, and H's over D's (in r²SCAN), count the other saddle given too, while the barrier and the prefactor beside them are those of r²SCAN's highest alone. A height over it is from single points at both saddles, as the search left them, with spin tested only at a narrow gap. Relaxed HSE06 takes HSE06's."]}, {"hop": "the proton moves to another O", "saddles_on_the_way": 3, "H_moves_Å": [3.68], "film's_change": {"furthest_move": "O by 0.95 Å", "move_over_0.5_Å": "2 O and 1 In", "bonds_broken": "2 In–O and 1 Ga–O", "bonds_made": "2 In–O and 1 Ga–O"}, "saddle": {"its_unstable_mode_moves_most": "H", "hydrogen": [{"nearest_O_Å": 1.142, "next_O_Å": 1.36, "between_those_O_Å": 2.46, "nearest_O's_metals": "Ga at 1.95 Å (6 O), Ga at 2.20 Å (5 O), In at 2.28 Å (6 O)", "Bader_charge_e": 0.59}], "atoms_within_3.5_Å_of_the_moving_H_xyz": "H 0.00 0.00 0.00; O -0.08 -0.96 0.61; O -0.39 1.02 -0.80; In -1.87 -0.68 -0.77; Ga 0.43 -0.54 2.45; O 1.46 1.26 1.70; O -0.55 -1.25 -2.27; In 0.84 2.57 0.03; Ga 0.85 -2.18 -1.59; In 2.91 0.13 0.63; O 2.45 -1.69 -0.60; O 2.51 1.43 -0.92; In -0.38 0.67 -3.10; O -1.21 0.30 2.95; Ga -0.74 -3.02 1.02; O -3.30 0.04 0.61; O 2.23 -1.30 2.16; O -2.32 -2.59 0.06", "imaginary_wavenumber_cm⁻¹": 718}, "end": {"hydrogen_is": "a hydroxyl", "hydrogen": [{"nearest_O_Å": 0.971, "next_O_Å": 1.95, "between_those_O_Å": 2.86, "nearest_O's_metals": "Ga at 1.99 Å (6 O), Ga at 2.11 Å (5 O), In at 2.23 Å (6 O)", "Bader_charge_e": 0.58}]}, "end_over_the_start_eV": {"r²SCAN": 0.97, "HSE06": 0.96, "DD-PBE0": 0.95, "HISS": 0.95, "HSE06, relaxed": 0.96}, "barrier_eV": {"r²SCAN": 1.27, "HSE06": 1.27, "DD-PBE0": 1.27, "HISS": 1.29, "HSE06, relaxed": 1.27}, "barrier's_range_across_methods": {"eV": 0.03, "percent_of_their_mean": 2}, "zero-point_change_eV": -0.09, "rates": {"100 °C": {"prefactor_THz": 340.0, "log10_of_the_rate_per_second": {"r²SCAN": -2.6, "HSE06": -2.6, "DD-PBE0": -2.6, "HISS": -2.9, "HSE06, relaxed": -2.6}, "range_in_decades": 0.4, "H's_rate_over_D's": 3.8}, "250 °C": {"prefactor_THz": 140.0, "log10_of_the_rate_per_second": {"r²SCAN": 1.9, "HSE06": 1.9, "DD-PBE0": 1.9, "HISS": 1.7, "HSE06, relaxed": 1.9}, "range_in_decades": 0.3, "H's_rate_over_D's": 2.6}, "400 °C": {"prefactor_THz": 84.0, "log10_of_the_rate_per_second": {"r²SCAN": 4.4, "HSE06": 4.4, "DD-PBE0": 4.4, "HISS": 4.2, "HSE06, relaxed": 4.4}, "range_in_decades": 0.2, "H's_rate_over_D's": 2.1}}}, {"hop": "the proton moves to another O", "saddles_on_the_way": 4, "H_moves_Å": [3.09], "film's_change": {"furthest_move": "O by 0.93 Å", "move_over_0.5_Å": "2 O and 1 In", "bonds_broken": "1 In–O", "bonds_made": "2 In–O"}, "saddle": {"its_unstable_mode_moves_most": "H", "hydrogen": [{"nearest_O_Å": 1.206, "next_O_Å": 1.21, "between_those_O_Å": 2.39, "nearest_O's_metals": "Ga at 1.99 Å (5 O), In at 2.20 Å (5 O), In at 2.20 Å (6 O)", "Bader_charge_e": 0.58}], "atoms_within_3.5_Å_of_the_moving_H_xyz": "H 0.00 0.00 0.00; O 1.01 0.47 0.46; O -0.89 -0.78 -0.27; In 0.64 -1.52 1.31; Ga 0.21 2.21 -0.11; O -1.38 1.58 0.83; In 1.95 -0.18 -1.42; Ga -2.26 -0.15 0.93; Ga -1.84 -0.42 -1.79; O 1.86 -1.95 -0.31; O 1.05 1.82 -1.79; O -0.98 -0.82 2.47; O 0.44 -0.55 -2.80; O -3.38 0.09 -0.77; O -1.69 1.06 -2.87", "imaginary_wavenumber_cm⁻¹": 668}, "end": {"hydrogen_is": "a hydroxyl", "hydrogen": [{"nearest_O_Å": 0.969, "next_O_Å": 2.01, "between_those_O_Å": 2.57, "nearest_O's_metals": "Ga at 1.90 Å (4 O), Ga at 2.01 Å (6 O), In at 2.42 Å (6 O)", "Bader_charge_e": 0.57}]}, "end_over_the_start_eV": {"r²SCAN": 1.13, "HSE06": 1.14, "DD-PBE0": 1.13, "HISS": 1.18, "HSE06, relaxed": 1.12}, "barrier_eV": {"r²SCAN": 1.5, "HSE06": 1.45, "DD-PBE0": 1.45, "HISS": 1.48, "HSE06, relaxed": 1.45}, "barrier's_range_across_methods": {"eV": 0.05, "percent_of_their_mean": 4}, "zero-point_change_eV": -0.04, "rates": {"100 °C": {"prefactor_THz": 11.0, "log10_of_the_rate_per_second": {"r²SCAN": -7.2, "HSE06": -6.6, "DD-PBE0": -6.5, "HISS": -6.9, "HSE06, relaxed": -6.5}, "range_in_decades": 0.7, "H's_rate_over_D's": 3.6}, "250 °C": {"prefactor_THz": 5.3, "log10_of_the_rate_per_second": {"r²SCAN": -1.7, "HSE06": -1.3, "DD-PBE0": -1.2, "HISS": -1.5, "HSE06, relaxed": -1.2}, "range_in_decades": 0.5, "H's_rate_over_D's": 2.5}, "400 °C": {"prefactor_THz": 3.5, "log10_of_the_rate_per_second": {"r²SCAN": 1.3, "HSE06": 1.7, "DD-PBE0": 1.7, "HISS": 1.5, "HSE06, relaxed": 1.7}, "range_in_decades": 0.4, "H's_rate_over_D's": 2.1}}}], "notes": ["The search ended while the defect was still finding lower forms, so few of this one's hops were tried."]}, {"charge": "−1", "start": {"hydrogen_is": "H on metal", "hydrogen": [{"nearest_O_Å": 2.337, "its_metals": "In at 1.77 Å (4 O), Ga at 1.94 Å (4 O)", "Bader_charge_e": -0.41}]}, "search": "22 relaxations at neighbouring places, 13 NEBs and 19 saddles", "ionising": "It can give electrons to the conduction band, as it becomes a hydroxyl. In r²SCAN the lowest such way found has its top 0.86 eV over the start. That is only an upper bound, and has no rate, since the band lies well over its true edge at this k-point.", "hops": [{"hop": "H moves among the metals", "saddles_on_the_way": 1, "H_moves_Å": [2.89], "film's_change": {"furthest_move": "In by 0.78 Å", "move_over_0.5_Å": "2 In", "bonds_broken": "1 In–O", "bonds_made": "1 In–O"}, "saddle": {"its_unstable_mode_moves_most": "H", "hydrogen": [{"nearest_O_Å": 2.462, "its_metals": "Ga at 1.65 Å (4 O)", "Bader_charge_e": -0.47}], "atoms_within_3.5_Å_of_the_moving_H_xyz": "H 0.00 0.00 0.00; Ga 0.90 -0.34 -1.35; O -1.51 1.83 0.67; In -2.17 0.67 -0.98; O -0.60 0.32 -2.39; O 1.17 -2.10 -0.78; O 2.36 0.83 -1.15; In 0.10 2.15 2.00; O 0.04 0.38 3.04; O 2.25 -0.95 2.14; O 0.29 3.25 -1.06; O -0.80 -3.03 1.50", "imaginary_wavenumber_cm⁻¹": 90}, "end": {"hydrogen_is": "H on metal", "hydrogen": [{"nearest_O_Å": 2.585, "its_metals": "In at 1.76 Å (5 O)", "Bader_charge_e": -0.41}]}, "end_over_the_start_eV": {"r²SCAN": 0.28, "HSE06": 0.3, "DD-PBE0": 0.31, "HISS": 0.36}, "barrier_eV": {"r²SCAN": 0.76, "HSE06": 0.84, "DD-PBE0": 0.87, "HISS": 1.01, "HSE06, relaxed": 0.86}, "barrier's_range_across_methods": {"eV": 0.26, "percent_of_their_mean": 29}, "repeats": [{"method": "r²SCAN in VASP 6.6.1, with its usual PAW potentials (In_d, Ga_d, Zn, O and H), at 600 eV and at the same k-point and structures. Where a filled level lies within 0.5 eV of the conduction edge, the lower of a singlet and a triplet is taken. A charged cell's PBEsol start warns of BRMIX, as it begins from neutral atoms.", "barrier_eV": 0.73}], "zero-point_change_eV": -0.03, "rates": {"100 °C": {"prefactor_THz": 6.8, "log10_of_the_rate_per_second": {"r²SCAN": 2.6, "HSE06": 1.4, "DD-PBE0": 1.0, "HISS": -0.9, "HSE06, relaxed": 1.2}, "range_in_decades": 3.5, "H's_rate_over_D's": 1.1}, "250 °C": {"prefactor_THz": 5.8, "log10_of_the_rate_per_second": {"r²SCAN": 5.5, "HSE06": 4.6, "DD-PBE0": 4.3, "HISS": 3.0, "HSE06, relaxed": 4.5}, "range_in_decades": 2.5, "H's_rate_over_D's": 1.1}, "400 °C": {"prefactor_THz": 5.4, "log10_of_the_rate_per_second": {"r²SCAN": 7.1, "HSE06": 6.4, "DD-PBE0": 6.2, "HISS": 5.1, "HSE06, relaxed": 6.3}, "range_in_decades": 1.9, "H's_rate_over_D's": 1.1}}, "notes": ["At the end, relaxing in HSE06 led to another structure, with a move of 1.1 Å, so that has no value."]}, {"hop": "from H on metal to a hydroxyl", "saddles_on_the_way": 1, "H_moves_Å": [3.09], "film's_change": {"furthest_move": "In by 1.17 Å", "move_over_0.5_Å": "1 In", "bonds_broken": "2 In–O"}, "saddle": {"its_unstable_mode_moves_most": "H", "hydrogen": [{"nearest_O_Å": 1.535, "its_metals": "In at 1.72 Å (3 O)", "Bader_charge_e": -0.05}], "atoms_within_3.5_Å_of_the_moving_H_xyz": "H 0.00 0.00 0.00; O 0.53 1.38 0.41; In -1.43 -0.91 0.29; Ga 1.82 0.51 1.31; O 2.44 -1.08 0.43; O -2.31 1.40 0.44; O -1.32 0.79 -2.28; Ga 2.18 -1.00 -1.41; Ga 0.34 1.57 -2.31; O 2.01 0.85 -1.80; O 0.78 -1.68 -2.39; In -0.68 3.03 0.60; O 1.22 0.37 3.05; O 0.62 -3.18 0.94; O -1.74 -2.26 1.84; O -3.22 -0.82 -0.73", "imaginary_wavenumber_cm⁻¹": 839}, "end": {"hydrogen_is": "a hydroxyl", "hydrogen": [{"nearest_O_Å": 0.979, "next_O_Å": 1.86, "between_those_O_Å": 2.56, "nearest_O's_metals": "Ga at 1.86 Å (4 O), In at 2.19 Å (6 O)", "Bader_charge_e": 0.6}], "trapped_electrons": {"of_the_highest_filled_level": "In with 2 O has 34% (and gains 0.92 e)"}}, "end_over_the_start_eV": {"r²SCAN": 0.17, "HSE06": 0.08, "DD-PBE0": 0.15, "HISS": 0.34, "HSE06, relaxed": 0.06}, "barrier_eV": {"r²SCAN": 1.26, "HSE06": 1.27, "DD-PBE0": 1.31, "HISS": 1.43, "HSE06, relaxed": 1.29}, "barrier's_range_across_methods": {"eV": 0.17, "percent_of_their_mean": 13}, "zero-point_change_eV": -0.05, "rates": {"100 °C": {"prefactor_THz": 80.0, "log10_of_the_rate_per_second": {"r²SCAN": -3.1, "HSE06": -3.2, "DD-PBE0": -3.7, "HISS": -5.4, "HSE06, relaxed": -3.5}, "range_in_decades": 2.3, "H's_rate_over_D's": 2.0}, "250 °C": {"prefactor_THz": 52.0, "log10_of_the_rate_per_second": {"r²SCAN": 1.6, "HSE06": 1.5, "DD-PBE0": 1.1, "HISS": 0.0, "HSE06, relaxed": 1.3}, "range_in_decades": 1.6, "H's_rate_over_D's": 1.7}, "400 °C": {"prefactor_THz": 44.0, "log10_of_the_rate_per_second": {"r²SCAN": 4.2, "HSE06": 4.2, "DD-PBE0": 3.9, "HISS": 3.0, "HSE06, relaxed": 4.0}, "range_in_decades": 1.3, "H's_rate_over_D's": 1.5}}, "notes": ["At the end, in r²SCAN, the highest filled level lies over the conduction edge or within 0.3 eV of it, so in a larger cell the band may take its electrons."]}]}], "note_on_the_runs": "A run of rough relaxations has up to four, with the time of all and the steps of the longest.", "run_times": ["rough r²SCAN relaxations of a search, in our DFT code, 17 runs (181 atoms): 136 to 1,036 s each on 4 vCPUs (AMD EPYC, Intel Xeon).", "rough r²SCAN bands, with their saddles and descents, in our DFT code, 56 runs (181 atoms): 175 to 4,084 s each on 8 vCPUs (AMD EPYC, AMD EPYC 9755, Intel Xeon).", "rough r²SCAN bands, with their saddles and descents, in our DFT code, 6 runs (181 atoms): 702 to 3,439 s each on 4 vCPUs (AMD EPYC, Intel Xeon).", "r²SCAN saddle search and single point, in our DFT code, 6 runs (181 atoms): 421 to 911 s each on 8 vCPUs (AMD EPYC 9755, Intel Xeon).", "single points in HSE06, DD-PBE0, HISS, with the search for lower states, in our DFT code, 10 runs (181 atoms): 39 to 71 s each on one H100.", "HSE06 saddle search and single point, in our DFT code, 5 runs (181 atoms): 39 to 55 s each on one H100.", "r²SCAN relaxation and single point, in our DFT code, 5 runs (181 atoms): 198 to 890 s each on 8 vCPUs (AMD EPYC, Intel Xeon).", "HSE06 relaxation and single point, in our DFT code, 5 runs (181 atoms): 25 to 45 s each on one H100.", "the whole cell's rough r²SCAN force constants, by finite differences, in our DFT code, 8 runs (181 atoms): 196 to 232 s each on one H100.", "single points in r²SCAN, HSE06, DD-PBE0, HISS, with the search for lower states, in our DFT code, 2 runs (181 atoms): 42 to 43 s each on one H100."]}